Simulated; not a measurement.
{"title": "Diffusion of Ca through Ta, by vacancies", "series": ["Ca in elemental metals, on the host's site", "Guests in Ta, on the host's site"], "method": "Plane-wave PAW DFT in our DFT code, in a neutral periodic cell of the ideal crystal, of fixed size, at 0 K, with no zero-point energy or spin–orbit coupling. The learned potential PET-OMat-S 1.0 proposed starting structures, and gives none of the values. r²SCAN relaxed them with quicker settings: a 2×2×2 k-mesh, a smearing of 0.2 eV, coarser grids, larger cores for a host's late metals, and plane waves that fade out around 390 eV. r²SCAN's energies are single points at those structures, on a 5×5×5 mesh (interpolated from a coarser one) with that cutoff at 390 eV and a search for lower electronic and magnetic states, and are extrapolated from a smearing of 0.1 eV to none. PBEsol, RPBE and optB86b-vdW gave single points on the coarse mesh, with spin only where r²SCAN has moments and with those structures stretched to each one's own lattice, and take r²SCAN's correction for the mesh. Tantalum has 13 valence electrons.", "search": "The potential found 4 forms and tried 19 paths between them. r²SCAN then made 5 relaxations, screened the saddles that could matter by single points, and made 2 climbing-image elastic bands, from bent starts. No saddle's vibrations were calculated. The search allows one vacancy, within 5.2 Å of the guest, and at most one host atom on a wrong site, so it leaves out clusters of vacancies. This is diffusion through the perfect lattice, while in a real film grain boundaries are often much faster.", "definitions": "The migration barrier is the highest saddle of the lowest path found on which the guest can travel without end, over the defect's lowest form. The pair has to travel as a whole, so the vacancy must also get round the guest, or leave it and come back. A binding energy is positive where the two attract. The activation energies are the highest saddle over the lone guest on its site, with and without the cost of making the vacancy, and hold at low temperature while few guests are paired. But where a vacancy costs less than the binding energy, most guests on these sites are paired in equilibrium, so the one with equilibrium vacancies counts from the pair, and equals the migration barrier. Clusters aren't allowed for. A guest that prefers another sort of site has to pay that difference too. A removed host atom joins the host. A relaxation volume is by how much the defect would swell a free crystal, and directions are on the conventional cell's three axes.", "known_errors": "Against measurements, the main method's activation energies were 7% off on average (0.23 eV, and at worst 32% too low, for Pt in Pt) for self-diffusion in 9 metals, and 6% off on average (0.22 eV, and at worst 17% too high, for Al in Zr) for 14 solutes in Ni, W, Ti and Zr. Differences between guests in one host were off by 0.28 eV, which is 74% of their mean size, and 10 of the 11 over 0.3 eV had the right sign. That misses our mark for the differences. The barrier wasn't checked apart from the other terms. In tests, a final mesh 1.6 times as dense moved 9 barriers by 0.01 eV on average (0.4% of their size, and 0.03 eV at most), and 21 vacancies' formation energies by 0.03 eV on average (1.4% of their size, and 0.13 eV at most). Cells of twice the size moved 14 barriers by 0.09 eV on average (3.0% of their size, and 0.39 eV at most), and 12 vacancies' formation energies by 0.07 eV on average (2.3% of their size, and 0.29 eV at most). VASP in our DFT code's place moved 7 barriers by 0.01 eV on average (0.3% of their size, and 0.02 eV at most), and 4 vacancies' formation energies by 0.01 eV on average (0.3% of their size, and 0.02 eV at most). The search can miss a lower path or form. Of 53 routes that a test searched again, twice as hard and with other potentials, 4 ended with a saddle or a resting form over 0.1 eV lower, and 2 with one that much higher, by up to 23% of the barrier. Binding energies are less sure in proportion. The denser mesh moved 7 of them by 0.03 eV on average (9% of their size, and 0.06 eV at most), and the larger cells moved 10 by 0.04 eV (10%, and 0.14 eV at most).", "doubts": ["Some of these results are doubtful; see the notes after them."], "host": {"name": "Ta", "structure": "body-centred cubic", "space_group": "Im-3m (229)", "r²SCAN lattice constants, Å": [3.305, 3.305, 3.305], "r²SCAN bulk modulus, GPa": 201, "supercell": "108 sites, at least 14.02 Å from their images"}, "values": {"migration barrier, eV": {"r²SCAN": 0.99, "PBEsol": 1.04, "RPBE": 0.92, "optB86b-vdW": 1.0}, "vacancy's formation energy, eV": {"r²SCAN": 3.17, "PBEsol": 3.27, "RPBE": 2.95, "optB86b-vdW": 3.19}, "activation energy with equilibrium vacancies, eV": {"r²SCAN": 3.09, "PBEsol": 3.19, "RPBE": 2.87, "optB86b-vdW": 3.12}, "binding energy of the lowest pair, eV": {"r²SCAN": 1.07, "PBEsol": 1.12, "RPBE": 0.99, "optB86b-vdW": 1.07}, "activation energy at a fixed concentration of vacancies, eV": {"r²SCAN": -0.07, "PBEsol": -0.08, "RPBE": -0.08, "optB86b-vdW": -0.06}, "r²SCAN binding energy of a pair 4.67 Å apart, partly with the quicker settings, eV": 0.26, "the path's highest hop that moves the guest": {"in which": "the guest moves 1.51 Å", "its top over the lowest pair, eV": {"r²SCAN": 0.13, "PBEsol": 0.12, "RPBE": 0.12, "optB86b-vdW": 0.12}}, "directions": "That barrier is for travel in all three dimensions.", "agreement": "r²SCAN, PBEsol, RPBE and optB86b-vdW put the migration barrier from 0.92 to 1.04 eV, a spread of 12% of r²SCAN's value."}, "rates": {"about": "Each is log₁₀ of a rate in s⁻¹, as ν exp(−E/kT) with that functional's energy. ν is 2.2 THz, the frequency in a sine-shaped well of the limiting hop's r²SCAN height, length and mass. That leaves out the entropy and the number of equivalent hops, which can add two or more decades, and an error of 0.1 eV is 0.75 decades at 400 °C.", "one pair's passages over the highest saddle": {"100 °C": {"r²SCAN": -1.1, "PBEsol": -1.7, "RPBE": -0.0, "optB86b-vdW": -1.2}, "400 °C": {"r²SCAN": 4.9, "PBEsol": 4.6, "RPBE": 5.5, "optB86b-vdW": 4.8}, "800 °C": {"r²SCAN": 7.7, "PBEsol": 7.5, "RPBE": 8.0, "optB86b-vdW": 7.6}}, "one guest atom's, with equilibrium vacancies": {"100 °C": {"r²SCAN": -29.4, "PBEsol": -30.8, "RPBE": -26.4, "optB86b-vdW": -29.8}, "400 °C": {"r²SCAN": -10.8, "PBEsol": -11.6, "RPBE": -9.2, "optB86b-vdW": -11.0}, "800 °C": {"r²SCAN": -2.2, "PBEsol": -2.7, "RPBE": -1.1, "optB86b-vdW": -2.3}}}, "the lowest form, in r²SCAN": {"form": "The guest is on a site of Ta, 0.67 Å from its centre. Empty site: Ta (2.2 Å from the guest).", "guest's nearest atoms' distances, Å": {"Ta": [2.9, 2.9, 2.9, 3.04, 3.06, 3.06, 3.16, 3.16, 3.16, 3.46]}, "guest's Bader charge, e": 1.1, "guest's Bader volume, Å³": 12.7, "guest's moment, μB": 0.0, "relaxation volume, Å³": 0.0, "atoms around the guest (x y z from it, Å)": "Ta -2.23 1.31 -1.30; Ta 1.30 -2.24 -1.31; Ta 1.30 1.31 2.24; Ta 3.00 -0.37 0.37; Ta -0.38 -0.38 -3.01; Ta -0.37 3.01 0.38; Ta -2.04 1.28 2.04; Ta -2.04 -2.04 -1.28; Ta 1.28 -2.04 2.05; Ta -2.00 -2.00 2.00"}, "the highest saddle, in r²SCAN": {"on a hop in which": "an atom of Ta moves 2.34 Å", "that atom's nearest atoms' distances, Å": {"Ta": [2.71, 2.81, 2.81, 2.84, 2.84, 2.86, 3.32, 3.32, 3.47], "Ca": [3.25]}, "guest's nearest atoms' distances, Å": {"Ta": [2.93, 2.93, 2.95, 3.06, 3.09, 3.09, 3.11, 3.19, 3.19, 3.25, 3.25, 3.57, 3.57, 3.59]}, "guest's Bader charge, e": 1.13, "guest's Bader volume, Å³": 12.1, "guest's moment, μB": 0.0, "relaxation volume, Å³": 0.8, "atoms around the guest (x y z from it, Å)": "Ta 1.45 -2.05 -1.51; Ta 1.45 1.51 2.05; Ta -1.99 1.54 -1.54; Ta 1.45 -1.90 1.90; Ta -1.96 -1.89 -1.46; Ta -1.96 1.47 1.89; Ta 3.10 -0.18 0.19; Ta -0.24 -0.28 -3.17; Ta -0.24 3.17 0.28; Ta -1.91 -1.86 1.86; Ta 0.69 2.25 -2.25"}, "path": {"about": "Energies here are r²SCAN's with the quicker settings, over form A, which is the lowest with the final ones. These hops can be repeated without end, and each round advances the guest by 0.95 Å along [1 -1 -1] on average.", "forms": {"A": {"energy, eV": 0.0, "form": "The guest is on a site of Ta, 0.67 Å from its centre. Empty site: Ta (2.2 Å from the guest)."}, "B": {"energy, eV": 0.81, "form": "The guest is on a site of Ta, 0.11 Å from its centre. Empty site: Ta (4.6 Å from the guest)."}}, "hops": [{"from": "A", "to": "B", "in which": "an atom of Ta moves 2.34 Å", "top, eV": 0.97}, {"from": "B", "to": "A", "in which": "an atom of Ta moves 2.34 Å", "top, eV": 0.97}, {"from": "A", "to": "A", "in which": "the guest moves 1.51 Å", "top, eV": 0.14}]}, "notes_on_the_results": {"doubts": ["In r²SCAN the guest and a vacancy on the Ta sites still attract by 0.26 eV when 4.67 Å apart. If that comes from the cell's size, that site's solution, binding and activation energies are off by up to as much."]}, "run_times": ["r²SCAN relaxation of the perfect supercell, in our DFT code (108 atoms): 93 s on 16 vCPUs (AMD EPYC).", "r²SCAN single points at the full cutoff, on the fine mesh with a search for lower electronic states, and on the coarse mesh, in our DFT code, 2 runs (107 to 108 atoms): 811 to 995 s each on 16 vCPUs (AMD EPYC).", "single points in PBEsol, RPBE, optB86b-vdW, in our DFT code, 2 runs (107 to 108 atoms): 147 to 170 s each on 8 vCPUs (AMD EPYC).", "relaxations of a reference crystal or molecule in each functional, in our DFT code, 4 runs (1 to 4 atoms): 5 to 15 s each on 8 vCPUs (AMD EPYC, Intel Xeon 6975P-C).", "a search for forms and paths with the learned potential PET-OMat-S 1.0, which only proposes structures (107 atoms): 174 s on 8 vCPUs (AMD EPYC).", "a stretch of the search for the lowest path, which is many r²SCAN relaxations and elastic bands, in our DFT code (107 atoms): 52 s on one H100.", "r²SCAN single points at the full cutoff, on the fine mesh with a search for lower electronic states, and on the coarse mesh, in our DFT code, 4 runs (107 to 108 atoms): 37 to 38 s each on one H100.", "single points in PBEsol, RPBE, optB86b-vdW, in our DFT code, 2 runs (107 to 108 atoms): 10 to 24 s each on one H100.", "a search for single sites' forms with the learned potential PET-OMat-S 1.0, which only proposes structures, 2 runs (107 to 108 atoms): 53 to 107 s each on 4 vCPUs (AMD EPYC).", "r²SCAN relaxations of one site, in our DFT code, 2 runs (107 to 108 atoms): 90 to 371 s each on 8 vCPUs (AMD EPYC, Intel Xeon Platinum 8259CL)."]}